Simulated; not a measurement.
{"formula": "NiCrTe3", "space_group": "R-3", "property": "magnetic ground state among collinear orders", "method": {"name": "r²SCAN", "program": "dft", "known_error": "On metals of V to Ni other than oxides and halides in our tests, it told rightly whether a magnet has a net moment or is an antiferromagnet in 82 of 96, made strong magnets' net moments 14% too large on average, and gave moments to 13 of 22 that have no magnetic order. Its competing phases and elements may have used any of our builds. Put on one zero, their energies agreed within 0.13 meV per atom in nine of ten, but about one magnetic run in fifty ended in another state."}, "notes": ["The moments are spins alone, and a site's is that within a sphere whose radius is about 0.4 of its atom's shortest bond.", "The values with spin–orbit coupling rest on a further run, with no atom moved and the spins started along c. All the others leave it out.", "The polarisation is averaged over about 0.1 eV.", "Moments that are too large can reverse the polarisation's sign, as they do in iron.", "In our tests r²SCAN made most magnetic metals' net moments too large, a few by over half. A weak moment can be several times too large, and even a large one may not be real."], "caution": "Some of these results are doubtful; see the notes after them.", "values": {"magnetic_order": "ferromagnetic", "kind_of_order_is_decided_in_this_method": true, "net_moment_μB_per_formula_unit": 4.09, "magnetisation_T": 0.4, "site_moments_μB": {"Ni": 0.85, "Cr": 3.28, "Te": -0.07}, "spin_polarisation_at_fermi_level_percent": 77, "with_spin_orbit": {"sizes_of_spin_moments_μB": {"Ni": 0.84, "Cr": 3.29}, "net_spin_moment_μB_per_formula_unit": 4.09}, "without_it_on_the_same_k_points": {"sizes_of_spin_moments_μB": {"Ni": 0.85, "Cr": 3.28}, "net_spin_moment_μB_per_formula_unit": 4.07}, "list_of_orders": [{"order": "parallel spins", "energy_meV_per_magnetic_atom": 0}, {"order": "spins opposed in half of the Cr–Ni pairs at 3.23 Å, none of the Ni–Ni pairs at 3.98 Å, none of the Cr–Cr pairs at 3.98 Å and half of the Cr–Ni pairs at 4.94 Å", "energy_meV_per_magnetic_atom": 18.8}, {"order": "spins opposed in none of the Cr–Ni pairs at 3.23 Å, all of the Ni–Ni pairs at 3.98 Å, none of the Cr–Cr pairs at 3.98 Å and all of the Cr–Ni pairs at 4.94 Å", "energy_meV_per_magnetic_atom": 36}, {"order": "spins opposed in all of the Cr–Ni pairs at 3.23 Å, all of the Ni–Ni pairs at 3.98 Å, none of the Cr–Cr pairs at 3.98 Å and none of the Cr–Ni pairs at 4.94 Å (0.6 μB on Ni)", "energy_meV_per_magnetic_atom": 38}, {"order": "Cr opposed to Ni (spins opposed in all of the Cr–Ni pairs at 3.23 Å, none of the Ni–Ni pairs at 3.98 Å, none of the Cr–Cr pairs at 3.98 Å and all of the Cr–Ni pairs at 4.94 Å)", "energy_meV_per_magnetic_atom": 53}]}, "structure": {"cell": {"a": 6.875, "c": 17.444}, "sites": [["Ni", "6c", 0, 0, 0.1585], ["Cr", "6c", 0, 0, 0.3434], ["Te", "18f", 0.0114, 0.3535, 0.4188]], "relaxed_in": "r²SCAN", "starting_structure": "a calculated one from the Alexandria database"}, "ground_state": {"method": "r²SCAN", "program": "dft", "energy_above_hull_meV_per_atom": 92}, "notes_on_the_results": {"notes": ["By their coarse meshes of k-points, the list's energies can be several meV off.", "This is the lowest state found from 17 collinear starts. The list's distances and energies, per Ni or Cr atom, are from rougher runs with fewer k-points, on the structure relaxed from parallel spins. With the two compared states relaxed and with the full k-points, the best other state lies 14.9 meV per Ni or Cr atom higher. The list leaves out further states, from +39 up."]}}